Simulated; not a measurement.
{"formula": "Cs2Ni2Mo3O12", "space_group": "P2_13", "property": "band gap", "method": {"name": "HSE06, without phonons or spin–orbit coupling", "program": "dft", "known_error": "In our tests on 44 magnetic insulators of 3d metals, HSE06 missed the measured gap, mostly an edge of absorption, by 0.7 eV on average, and was usually too wide."}, "notes": ["Excitations within a partly filled d shell can absorb light far below this gap.", "The remaining notes are on the crystal's structure and ground state.", "r²SCAN+U can choose the wrong magnetic order, or give one to a crystal that really has none."], "caution": "The crystal's structure or ground state is in some doubt; see the notes after the results.", "values": {"band_gap_eV": 5.1, "gap_type": "indirect, but nearly direct", "valence_top_at": "X", "conduction_bottom_at": "M", "least_direct_gap_eV": 5.11, "least_direct_gap_at": "X", "sizes_of_the_largest_moments_within_atomic_spheres_μB": {"Ni": 1.74}}, "structure": {"cell": {"a": 10.776}, "sites": [["Cs", "4a", 0.0702, 0.0702, 0.0702], ["Cs", "4a", 0.2918, 0.2918, 0.2918], ["Ni", "4a", 0.5876, 0.5876, 0.5876], ["Ni", "4a", 0.8627, 0.8627, 0.8627], ["Mo", "12b", 0.0529, 0.7226, 0.1268], ["O", "12b", 0.0056, 0.5674, 0.1457], ["O", "12b", 0.0122, 0.9628, 0.7977], ["O", "12b", 0.0259, 0.8023, 0.2681], ["O", "12b", 0.08, 0.2102, 0.7351]], "relaxed_in": "r²SCAN+U (U = 2.4 eV on Ni and 2.7 eV on Mo)", "starting_structure": "a calculated one from the Materials Project"}, "ground_state": {"method": "r²SCAN+U", "program": "dft", "energy_above_hull_meV_per_atom": 0, "band_gap_eV": 4.09, "magnetic_order": "antiferromagnetic", "kind_of_order_is_decided_in_this_method": false}, "notes_on_the_results": {"notes": ["At their nearest, the two edges' k-points lie 0.29 Å⁻¹ apart.", "The remaining notes are on the crystal's structure and ground state.", "The magnetic order is undecided, since the lowest states are too close to rank with confidence."]}, "run_times": {"this_property": ["HSE06 single point with band energies (76 atoms, 4 k-points, bands at 2 k-points, spin-polarised): 8.0 min on 32 vCPUs (Intel Xeon)."]}}